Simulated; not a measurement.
{"formula": "Ba2Pt3Ga5", "space_group": "Ibam", "property": "Bader charges", "method": {"name": "r²SCAN, with Bader's analysis of the density", "program": "our DFT code", "known_error": "In our tests on over 100 crystals, our DFT code's and VASP's mean charges of an element differed by 0.01 e in the median, and by about 0.3 e at most, in perchlorates, where our DFT code's match a calculation with all the electrons."}, "notes": ["Sites are numbered by element in the order of the structure's list, and are given only where an element's atoms differ by 0.05 e or more.", "A Bader charge is not an oxidation state: in a salt it's usually smaller, and in an alloy it also counts how the atoms share the space.", "Our own script averages the atoms' charges, and gives any maximum of the density on a bond between two like atoms of a non-metal or metalloid to those atoms.", "Electrons between the atoms, as in an electride, count as an atom's unless the density has a maximum there.", "The values leave out spin–orbit coupling."], "structure": {"cell": {"a": 10.747, "b": 12.844, "c": 6.112}, "sites": [["Ba", "8j", 0.2322, 0.3683, 0], ["Pt", "4a", 0, 0, 0.25], ["Pt", "8j", 0.1076, 0.6349, 0], ["Ga", "4b", 0.5, 0, 0.25], ["Ga", "8g", 0, 0.2256, 0.25], ["Ga", "8j", 0.1452, 0.1054, 0]], "relaxed_in": "r²SCAN", "starting_structure": "a calculated one from the Alexandria database"}, "values": {"mean_charges_e": {"Ba": 1.26, "Pt": -1.19, "Ga": 0.21}, "charges_of_unlike_sites_e": {"Pt1": -1.02, "Pt2": -1.28, "Ga1": 0.48, "Ga2": 0.16, "Ga3": 0.14}, "mean_basin_volumes_Å3": {"Ba": 24.1, "Pt": 25.8, "Ga": 17.0}}, "ground_state": {"method": "r²SCAN", "program": "our DFT code", "energy_above_hull_meV_per_atom": 30, "magnetic_order": "none"}, "run_times": {"this_property": ["Our DFT code, r²SCAN single point with Bader charges (20 atoms, 256 k-points): 21 s on 16 vCPUs (AMD EPYC)."]}}